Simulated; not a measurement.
{"formula": "MgHf2In3", "space_group": "Cmmm", "property": "surface energy and work function", "of": {"face": "(0 0 1)", "termination": "half a plane of MgIn2, with Hf2In at 2.23 Å beneath it as cut"}, "method": {"name": "r²SCAN on a slab", "program": "dft", "known_error": "In our r²SCAN tests, work functions were 0.2 eV too low on average and up to 0.7 (37 faces of 16 crystals), and five elements' mean surface energies within 21% of measurement; compounds' are untested."}, "notes": ["The surface stress is rough: in our test on one face of a metal, it went from 0.8 to 1.9 N/m with the mesh and the thickness.", "The cut leaves half of one plane on each side, and a face that ends in a whole plane can have very different values.", "The cut breaks 21.0 Hf–In (3.07 to 3.19 Å), 14.0 In–In (3.03 to 3.22 Å), 7.0 Mg–Hf (3.16 Å) and 7.0 Mg–In (3.06 Å) bonds per nm², for the two new faces together.", "The slab is bare and stoichiometric. A learned potential (PET-OMat) chose its cut and starting positions, from which r²SCAN relaxed it. A reconstruction may have been missed, and no other thickness was tried.", "The values leave out spin–orbit coupling."], "values": {"surface_energy_J_per_m2": 1.36, "work_function_eV": 4.04, "tensile_surface_stress_averaged_over_directions_N_per_m": 1.9, "outer_atoms_move_out_from_slab_middle_A": {"Mg": 0.14, "In": -0.12}}, "structure": {"cell": {"a": 4.195, "b": 13.65, "c": 4.467}, "sites": [["Mg", "2a", 0, 0, 0], ["Hf", "4j", 0, 0.1633, 0.5], ["In", "2c", 0.5, 0, 0.5], ["In", "4i", 0, 0.3301, 0]], "relaxed_in": "r²SCAN", "starting_structure": "a guess, made by putting other elements into another crystal's structure, and relaxing or resizing it with learned potentials", "slab": {"atoms": 48, "thickness_A": 17.9, "surface_cell": {"a": 4.19, "b": 13.65, "gamma": 90.0}}}, "ground_state": {"method": "r²SCAN", "program": "dft", "energy_above_hull_meV_per_atom": 0, "magnetic_order": "none"}, "notes_on_the_results": {"notes": ["Another cut of this face gives 1.38 J/m², as the mean of its two sides."]}, "run_times": {"this_property": ["The learned potential PET-OMat, first guess at the structure, which DFT may not use (6 atoms): 10 s on 4 vCPUs (AMD EPYC).", "The learned potential PET-OMat, screening and relaxations of candidate slabs, 4 runs (at most 112 atoms): from 22 s (1 face) to 2.1 min (14 faces) on 16 vCPUs, summing to 3.8 min.", "r²SCAN relaxation in a fixed cell, 5 runs (cell with vacuum): from 13 s (12 atoms, 81 k-points, 4 steps) to 98 s (48 atoms, 27 k-points, 6 steps) on 16 vCPUs (AMD EPYC), summing to 4.8 min.", "r²SCAN single point, 10 runs: from 10 s (6 atoms, 1,690 k-points) to 2.3 min (48 atoms, 52 k-points, cell with vacuum) on 16 vCPUs, summing to 7.3 min.", "Together these used 4.2 vCPU-hours.", "These runs were for 5 cuts of its faces together."]}}